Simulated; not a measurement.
{"formula": "Mn2PtBr8", "space_group": "C2/m", "property": "relaxed structure and formation energy", "method": {"name": "r²SCAN+U+rVV10 (U = 1.7 eV on Mn)", "program": "dft", "known_error": "On oxides and halides with a U in our tests, it missed measured formation enthalpies by 0.03 eV per atom and volumes by 2% on average. Its competing phases and elements may have used any of our builds. Put on one zero, their energies agreed within 0.13 meV per atom in nine of ten, but about one magnetic run in fifty ended in another state."}, "notes": ["A learned potential took the relaxation's first steps, and DFT finished it. No distortion of lower symmetry was looked for, except any that an order of spins or orbitals brings, so the crystal may be unstable against one.", "The values with spin–orbit coupling rest on a further run, with no atom moved and the spins started along c. All the others leave it out.", "The hull is built from a list of measured and predicted phases of these elements, in the same method. Most of those were relaxed by a learned potential and then loosely by DFT, which in a few left the potential's cell as it was.", "The energies of the metals with a U, and of O₂, F₂ and Cl₂, each have a shift that is fitted to measured formation enthalpies.", "A label such as Br1 counts that element's sites, in the structure's order.", "The formation energy is relative to Mn's fitted energy, fcc Pt and solid Br₂.", "Our list of phases has no other structure of this formula, so none was compared.", "Its gap is called direct or indirect in the zone of the magnetic cell, which is twice as large as the crystal's primitive cell and folds its bands.", "In our tests on five chlorides and bromides, the gap in r²SCAN with a U was up to 1.5 eV too narrow.", "r²SCAN+U+rVV10 can choose the wrong magnetic order, or give one to a crystal that really has none."], "structure": {"cell": {"a": 13.706, "b": 7.131, "c": 6.643, "beta": 92.14}, "sites": [["Mn", "4i", 0.1538, 0, 0.4694], ["Pt", "2a", 0, 0, 0], ["Br", "4i", 0.1649, 0, 0.8539], ["Br", "4i", 0.3258, 0, 0.3884], ["Br", "8j", 0.0597, 0.2433, 0.244]], "relaxed_in": "r²SCAN+U+rVV10 (U = 1.7 eV on Mn)", "before_relaxation": {"source": "a calculated one from the Alexandria database", "space_group": "C2/m", "cell": {"a": 14.479, "b": 7.814, "c": 6.658, "beta": 93.02}, "sites": [["Mn", "4i", 0.1568, 0, 0.4463], ["Pt", "2a", 0, 0, 0], ["Br", "4i", 0.1516, 0, 0.826], ["Br", "4i", 0.3217, 0, 0.4216], ["Br", "8j", 0.0667, 0.2262, 0.237]]}}, "values": {"formation_energy_eV_per_atom": -0.754, "energy_above_hull_meV_per_atom": 77, "band_gap_eV": 1.63, "gap_is_direct": false, "least_direct_gap_eV": 1.68, "density_g_per_cm3": 4.83, "volume_Å3_per_atom": 29.49, "magnetic_order": "antiferromagnetic", "kind_of_order_is_decided_in_this_method": true, "net_moment_μB_per_formula_unit": 0.0, "formation_energy_with_spin_orbit_eV_per_atom": -0.75, "band_gap_with_spin_orbit_eV": 1.54, "dimensions_of_bonding": 1, "is_polar": false, "nearest_neighbours_Å": {"Mn–Br": 2.44, "Pt–Br": 2.49}, "neighbours": {"Mn": "4 Br (1 at 2.44, 1 at 2.55 and 2 at 2.60 Å) [MnBr₄, with angles of 84, 101, 110 and 126°]", "Pt": "6 Br at 2.49 Å [PtBr₆ octahedron]", "Br1": "1 Pt at 2.49 Å and 1 Mn at 2.55 Å (Pt–Br–Mn 112°)", "Br2": "1 Mn at 2.44 Å", "Br3": "1 Pt at 2.49 Å and 1 Mn at 2.60 Å (Pt–Br–Mn 93°)"}, "shortest_distances_of_other_pairs_Å": {"Mn–Pt": 3.7}, "lowest_mixture_of_other_formulas": [{"formula": "MnBr2", "space_group": "P-3m1", "share_of_atoms": 0.545, "formation_energy_eV_per_atom": -1.259, "structure_is_from": "the Materials Project"}, {"formula": "PtBr4", "space_group": "Pbca", "share_of_atoms": 0.455, "formation_energy_eV_per_atom": -0.318, "structure_is_by_analogy": true}], "energy_above_that_mixture_meV_per_atom": 77}, "notes_on_the_results": {"notes": ["Through its 4 Br, Mn shares an edge with 1 Pt, and a corner with 1 Pt. Through its 6 Br, Pt shares edges with 2 Mn, and corners with 2 Mn.", "The strongest bonds, judged by their lengths, form chains, and the shortest contact between those is Br–Br at 3.39 Å.", "Occupations of the d shells' natural orbitals, out of 1 for each spin, with U = 1.7 eV on Mn: Mn, majority 1.00 × 4, 0.99 and minority 0.09, 0.08, 0.06, 0.03 × 2."]}, "run_times": {"relaxation_and_ground_state": ["The learned potential PET-OMat, first guess at the structure, which DFT may not use (11 atoms): 11 s on 4 vCPUs (AMD EPYC).", "r²SCAN+U+rVV10 single point, 6 runs (11 atoms, spin-polarised): from 13 s (36 k-points, light settings) to 38 s (30 k-points) on 4 vCPUs (Intel Xeon), summing to 2.0 min.", "r²SCAN+U+rVV10 single point, 17 runs (spin-polarised, light settings): from 9 s (11 atoms, 96 k-points) to 29 s (22 atoms, 24 k-points) on 16 vCPUs (Intel Xeon), summing to 4.2 min.", "r²SCAN+U+rVV10 relaxation, 5 runs (spin-polarised): from 13 s (11 atoms, 36 k-points, 5 steps) to 66 s (22 atoms, 72 k-points, 2 steps) on 16 vCPUs (Intel Xeon), summing to 2.3 min.", "r²SCAN+U+rVV10 single point with band energies, 4 runs (22 atoms, spin-polarised): from 42 s (12 k-points, bands at 15 k-points) to 2.0 min (72 k-points, bands at 80 k-points) on 16 vCPUs (Intel Xeon), summing to 5.1 min.", "r²SCAN+U+rVV10+SOC single point with band energies (22 atoms, 12 k-points, bands at 15 k-points): 25 s on 16 vCPUs (AMD EPYC).", "Together these used 3.3 vCPU-hours."]}}